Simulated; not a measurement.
{"material": "amorphous SiO₂/largely crystalline HfO₂ with an oxide layer of 50% Al and 50% Sn", "family": "dipole layers between amorphous silica and largely crystalline hafnia", "design": {"dopant": "Al", "codopant": "Sn", "share": 50}, "added_cations_1e14_per_cm2": {"Al": 3.63, "Sn": 3.63}, "method": "Learned potentials made this structure. NEP89 quenched the two films, and PET-MAD relaxed them, and then, with every mass set to 25 u, melted the middle of the stack at 5000 K, held it at 3200 K for 4.5 ps, cooled it to 1400 K in 9 ps and then to 100 K, and relaxed it. r²SCAN at 500 eV (PAW, Γ point, dipole correction) then relaxed it for up to 12 steps, towards 0.12 eV/Å. Atoms tagged 0 stayed where the potentials put them, and those tagged 2 moved as one body. The undoped stacks' and crystalline oxides' values were calculated beforehand in the DFT code, with the same PAW files. A threshold shift is the vacuum step of a blank, which is the same stack with a layer of HfO₂, less this stack's.", "check_against_measurements": "This method missed its check: for six elements, differences between mean shifts were 0.32 V off, where 0.25 was allowed and predicting no change gives 0.44. That supports a large change's direction, and not its size. The other quantities are unchecked. Measured with Al alone, in other stacks: +40 mV for each 10¹⁴/cm² (Suarez-Segovia et al., IEEE Electron Device Letters), and +0.12 V for 0.56 nm of its oxide (Zheng et al., IEEE Transactions on Electron Devices, 2022). No measured shift was compared for Sn.", "limits": "There is no silicon channel, gate metal or fixed charge, and the layer was put at the interface by hand. The potentials have no explicit long-range electrostatics. PET-MAD's energies favour large dipoles more than r²SCAN's do, so it probably exaggerates differences between layers. The slab's free faces can set its gap. The melt's height is fixed by an assumed volume for each oxide, which the added thickness mostly repeats.", "note": "This is one small glass. Its step scatters from glass to glass by 0.6 to 1.2 V, depending on the layer, so only the mean of many is a prediction. A state's shares are as the DFT code divides it among the atoms, and another division would give other shares.", "zero_of_the_shifts": "The blank only adds HfO₂ to HfO₂, which should shift nothing, yet its vacuum step lies 0.26 ± 0.05 V from that of the stack with no layer, for an unknown cause. So the zero of these shifts is unsure by about that much, and those from the blank were mostly more negative than the measured ones.", "threshold_shift_of_all_cells_V": {"mean": 0.034, "standard_error": 0.079, "cells": 118, "mean_from_the_stack_with_no_layer": 0.298}, "r2SCAN": {"vacuum_step_hafnia_less_silica_eV": -1.843, "slab_gap_eV": 2.678, "highest_filled_state_shares": {"O": 0.95, "Si": 0.0, "Hf": 0.04, "Sn": 0.0, "Al": 0.01}, "lowest_empty_state_shares": {"O": 0.54, "Si": 0.02, "Hf": 0.03, "Sn": 0.4, "Al": 0.01}, "threshold_shift_V": 1.109, "largest_force_left_eV_per_angstrom": 0.072, "dopants": {"Al": {"effective_coordination_number": 4.13, "oxygen_bond_angstrom": 1.78, "share_of_its_oxygens_on_Si": 0.4, "share_of_its_oxygens_on_Hf": 0.53}, "Sn": {"effective_coordination_number": 5.05, "oxygen_bond_angstrom": 2.052, "share_of_its_oxygens_on_Si": 0.32, "share_of_its_oxygens_on_Hf": 0.63}}, "Si_O_Si_bridges": 41, "oxygens_on_one_Si": 14, "O_O_bonds": 0}, "structure_from_the_learned_potentials": {"cell_angstrom": [10.5, 10.5, 29.0], "elements": "O O Si O O O O O O O Si O O O Si Si O O Si Si O O Si Si O O Si O Si Si O Si Si Si Si Si O Si Si O Si O Si O O O O O Si O O O O O O Si O O O O O O O Si O O Si O O O O O O Hf Hf Hf O O O Hf O O O O O Hf O O O Hf Hf Hf O O O Hf O O O O O Hf O O O O O O O Hf O O O O Hf O Hf O O Hf Hf O O O Hf O O O O O Hf O Hf Hf Hf Hf O Hf O O O Hf O Hf O O Sn O O O O Al O O Al O O Sn O O O Al Al Sn O Sn", "tags": "1010001011010010111101101000001110001111111110101111000010000010000101112211222121112211111212222121121221212212111112122111222222211112111222211111111111111111111111", "positions_angstrom": [[8.498, 8.756, 10.141], [10.096, 2.97, 6.183], [1.275, 9.593, 11.2], [10.276, 7.886, 8.306], [8.275, 9.634, 7.663], [0.673, 5.413, 7.425], [7.571, 3.318, 10.265], [6.567, 9.819, 5.518], [1.214, 6.253, 9.827], [0.942, 0.47, 11.982], [7.968, 6.648, 6.532], [8.6, 7.348, 12.363], [10.433, 0.871, 7.728], [6.603, 4.826, 8.524], [8.246, 5.826, 11.866], [10.237, 1.318, 6.173], [5.052, 2.395, 13.559], [1.228, 1.539, 15.818], [10.374, 0.825, 15.169], [2.239, 5.496, 10.822], [8.426, 7.992, 5.676], [3.725, 1.792, 11.208], [6.416, 7.802, 15.666], [3.906, 7.888, 8.082], [3.485, 6.524, 11.114], [9.047, 0.356, 5.549], [1.273, 0.52, 8.559], [5.052, 3.951, 6.703], [8.095, 9.594, 6.05], [8.754, 8.41, 8.615], [5.358, 4.231, 11.221], [3.939, 8.076, 11.065], [3.186, 2.586, 9.878], [2.573, 0.771, 6.019], [4.541, 2.48, 7.153], [5.128, 10.182, 6.183], [2.733, 9.064, 11.523], [9.934, 1.054, 12.242], [9.133, 8.701, 11.627], [7.954, 7.5, 16.047], [6.548, 4.582, 10.138], [5.108, 8.405, 12.122], [3.676, 1.746, 12.817], [2.779, 4.126, 10.114], [1.532, 5.137, 12.197], [2.347, 10.496, 7.454], [6.092, 3.876, 15.294], [4.578, 6.407, 7.933], [9.177, 3.517, 10.224], [9.728, 2.214, 11.09], [7.135, 5.996, 10.701], [9.227, 0.688, 16.28], [7.896, 7.128, 8.101], [5.435, 1.147, 6.865], [3.135, 2.264, 6.357], [9.962, 4.317, 7.145], [8.914, 10.241, 12.169], [4.354, 2.448, 8.76], [2.32, 7.533, 7.843], [6.473, 6.124, 6.175], [8.878, 5.3, 6.422], [1.109, 0.936, 5.338], [4.259, 8.475, 9.539], [0.96, 6.769, 8.319], [9.624, 3.639, 8.592], [4.681, 8.892, 7.068], [5.628, 5.337, 7.326], [1.04, 9.865, 9.629], [3.78, 10.468, 5.259], [1.796, 4.975, 18.008], [3.765, 0.251, 13.475], [1.863, 1.828, 9.314], [5.81, 5.715, 21.73], [7.065, 2.213, 23.312], [5.204, 5.306, 16.551], [6.18, 2.171, 19.631], [8.534, 5.717, 21.917], [5.811, 2.214, 21.729], [5.773, 0.464, 23.686], [3.626, 7.63, 18.031], [5.772, 7.47, 23.686], [3.852, 0.65, 16.108], [1.937, 4.045, 20.259], [2.46, 9.298, 17.258], [0.518, 3.966, 23.678], [9.65, 7.465, 22.204], [1.965, 7.466, 19.27], [10.009, 7.464, 20.091], [7.787, 2.238, 18.186], [3.572, 0.548, 18.305], [1.533, 3.482, 16.612], [7.068, 9.212, 23.312], [7.206, 0.422, 19.862], [3.286, 2.216, 21.926], [5.814, 9.21, 21.728], [9.648, 3.965, 22.204], [0.519, 0.465, 23.679], [4.291, 5.541, 18.42], [8.535, 9.214, 21.918], [7.217, 4.007, 20.008], [7.461, 9.345, 17.987], [4.398, 7.468, 22.216], [4.694, 9.351, 18.305], [8.215, 7.463, 23.735], [2.96, 3.965, 23.738], [4.735, 7.465, 20.027], [5.772, 3.968, 23.687], [6.833, 5.056, 17.755], [8.213, 3.965, 23.73], [1.81, 9.214, 23.311], [9.932, 3.958, 20.096], [0.518, 7.465, 23.679], [3.383, 6.532, 16.274], [2.612, 2.48, 18.367], [5.984, 5.65, 19.65], [1.927, 0.326, 19.521], [0.923, 2.282, 19.65], [0.561, 5.709, 21.722], [3.672, 3.77, 16.341], [1.812, 5.713, 23.31], [7.067, 5.715, 23.311], [7.266, 7.297, 19.495], [4.638, 0.658, 20.065], [10.443, 2.871, 17.908], [9.649, 0.466, 22.206], [3.283, 9.218, 21.926], [2.959, 0.466, 23.741], [3.284, 5.717, 21.924], [0.558, 2.213, 21.724], [8.215, 0.464, 23.733], [4.399, 0.466, 22.217], [9.952, 0.57, 19.882], [8.701, 0.404, 18.208], [0.76, 9.115, 19.576], [6.173, 9.142, 19.62], [4.4, 3.968, 22.214], [6.009, 9.12, 14.829], [0.686, 5.691, 19.589], [3.364, 8.419, 14.335], [0.56, 9.21, 21.724], [8.531, 2.214, 21.917], [1.812, 2.215, 23.31], [2.958, 7.465, 23.739], [8.601, 7.588, 17.955], [1.191, 4.485, 15.024], [9.999, 9.077, 18.034], [8.626, 3.996, 18.488], [4.663, 3.8, 20.05], [3.78, 5.166, 13.762], [9.587, 5.737, 18.142], [0.228, 8.452, 11.618], [3.781, 6.743, 14.603], [5.621, 7.385, 17.069], [0.561, 9.874, 14.719], [2.112, 4.313, 13.573], [9.863, 1.57, 13.785], [2.486, 2.622, 13.391], [2.404, 9.977, 15.333], [7.547, 5.01, 13.098], [5.221, 1.896, 17.789], [5.629, 6.547, 14.793], [3.2, 4.131, 19.001], [4.781, 9.277, 13.574], [4.906, 2.304, 15.779], [9.413, 4.891, 11.132], [5.678, 4.394, 13.225]]}, "structure_after_r2SCAN": {"cell_angstrom": [10.5, 10.5, 29.0], "elements": "O O Si O O O O O O O Si O O O Si Si O O Si Si O O Si Si O O Si O Si Si O Si Si Si Si Si O Si Si O Si O Si O O O O O Si O O O O O O Si O O O O O O O Si O O Si O O O O O O Hf Hf Hf O O O Hf O O O O O Hf O O O Hf Hf Hf O O O Hf O O O O O Hf O O O O O O O Hf O O O O Hf O Hf O O Hf Hf O O O Hf O O O O O Hf O Hf Hf Hf Hf O Hf O O O Hf O Hf O O Sn O O O O Al O O Al O O Sn O O O Al Al Sn O Sn", "tags": "1010001011010010111101101000001110001111111110101111000010000010000101112211222121112211111212222121121221212212111112122111222222211112111222211111111111111111111111", "positions_angstrom": [[8.538, 8.769, 10.146], [10.096, 2.97, 6.183], [1.324, 9.611, 11.193], [10.276, 7.886, 8.306], [8.275, 9.634, 7.663], [0.673, 5.413, 7.425], [7.596, 3.342, 10.283], [6.567, 9.819, 5.518], [1.211, 6.266, 9.825], [1.012, 0.503, 11.957], [7.968, 6.648, 6.532], [8.661, 7.363, 12.351], [10.433, 0.871, 7.728], [6.603, 4.826, 8.524], [8.33, 5.848, 11.832], [10.237, 1.318, 6.173], [5.175, 2.471, 13.488], [1.365, 1.628, 15.714], [10.492, 0.921, 15.089], [2.268, 5.522, 10.783], [8.426, 7.992, 5.676], [3.756, 1.843, 11.182], [6.562, 7.935, 15.542], [3.906, 7.888, 8.082], [3.518, 6.551, 11.045], [9.047, 0.356, 5.549], [1.273, 0.52, 8.559], [5.052, 3.951, 6.703], [8.095, 9.594, 6.05], [8.754, 8.41, 8.615], [5.381, 4.285, 11.2], [3.974, 8.099, 11.034], [3.179, 2.604, 9.854], [2.573, 0.771, 6.019], [4.541, 2.48, 7.153], [5.128, 10.182, 6.183], [2.783, 9.09, 11.519], [9.999, 1.081, 12.198], [9.192, 8.718, 11.622], [8.102, 7.645, 15.915], [6.583, 4.609, 10.129], [5.155, 8.414, 12.086], [3.773, 1.846, 12.781], [2.789, 4.15, 10.072], [1.581, 5.18, 12.167], [2.347, 10.496, 7.454], [6.23, 3.999, 15.192], [4.578, 6.407, 7.933], [9.202, 3.525, 10.209], [9.766, 2.216, 11.042], [7.193, 6.015, 10.689], [9.337, 0.834, 16.184], [7.896, 7.128, 8.101], [5.435, 1.147, 6.865], [3.135, 2.264, 6.357], [9.962, 4.317, 7.145], [8.987, 10.264, 12.163], [4.354, 2.448, 8.76], [2.32, 7.533, 7.843], [6.473, 6.124, 6.175], [8.878, 5.3, 6.422], [1.109, 0.936, 5.338], [4.28, 8.515, 9.516], [0.96, 6.769, 8.319], [9.624, 3.639, 8.592], [4.681, 8.892, 7.068], [5.628, 5.337, 7.326], [1.06, 9.858, 9.624], [3.78, 10.468, 5.259], [1.963, 5.111, 17.881], [3.839, 0.342, 13.418], [1.856, 1.833, 9.316], [6.01, 5.876, 21.591], [7.264, 2.374, 23.172], [5.355, 5.436, 16.437], [6.364, 2.33, 19.507], [8.733, 5.878, 21.778], [6.01, 2.374, 21.59], [5.972, 0.625, 23.547], [3.788, 7.777, 17.9], [5.971, 7.631, 23.547], [3.99, 0.797, 16.021], [2.116, 4.211, 20.138], [2.602, 9.442, 17.162], [0.718, 4.126, 23.539], [9.849, 7.626, 22.065], [2.141, 7.61, 19.154], [10.184, 7.627, 19.94], [7.963, 2.398, 18.072], [3.745, 0.688, 18.199], [1.706, 3.6, 16.509], [7.266, 9.373, 23.172], [7.38, 0.573, 19.726], [3.485, 2.377, 21.787], [6.013, 9.371, 21.589], [9.847, 4.126, 22.064], [0.718, 0.626, 23.54], [4.454, 5.686, 18.302], [8.734, 9.375, 21.779], [7.407, 4.17, 19.888], [7.628, 9.485, 17.863], [4.597, 7.629, 22.077], [4.859, 9.498, 18.188], [8.414, 7.624, 23.595], [3.159, 4.126, 23.599], [4.926, 7.612, 19.892], [5.971, 4.128, 23.548], [6.996, 5.19, 17.626], [8.412, 4.126, 23.591], [2.009, 9.375, 23.172], [10.111, 4.114, 19.954], [0.717, 7.626, 23.54], [3.541, 6.661, 16.176], [2.794, 2.63, 18.263], [6.167, 5.806, 19.514], [2.1, 0.479, 19.4], [1.106, 2.433, 19.532], [0.76, 5.87, 21.583], [3.832, 3.881, 16.221], [2.011, 5.874, 23.171], [7.266, 5.876, 23.172], [7.45, 7.44, 19.354], [4.82, 0.823, 19.938], [10.61, 2.996, 17.785], [9.848, 0.627, 22.066], [3.482, 9.379, 21.786], [3.158, 0.627, 23.602], [3.483, 5.878, 21.785], [0.757, 2.374, 21.585], [8.414, 0.625, 23.594], [4.598, 0.627, 22.078], [10.133, 0.729, 19.77], [8.863, 0.548, 18.119], [0.946, 9.267, 19.435], [6.349, 9.278, 19.482], [4.599, 4.128, 22.075], [6.136, 9.255, 14.718], [0.87, 5.849, 19.451], [3.477, 8.546, 14.292], [0.759, 9.371, 21.584], [8.73, 2.375, 21.778], [2.011, 2.376, 23.171], [3.157, 7.626, 23.6], [8.782, 7.754, 17.818], [1.299, 4.63, 14.968], [10.166, 9.254, 17.908], [8.8, 4.152, 18.357], [4.846, 3.949, 19.911], [3.887, 5.291, 13.681], [9.746, 5.89, 18.011], [0.285, 8.471, 11.63], [3.904, 6.87, 14.506], [5.782, 7.524, 16.957], [0.671, 9.961, 14.672], [2.227, 4.426, 13.537], [9.951, 1.656, 13.719], [2.619, 2.739, 13.396], [2.524, 10.138, 15.243], [7.651, 5.013, 13.058], [5.4, 2.023, 17.675], [5.762, 6.678, 14.681], [3.373, 4.284, 18.881], [4.874, 9.376, 13.492], [5.088, 2.414, 15.69], [9.474, 4.905, 11.087], [5.766, 4.476, 13.162]]}, "run_times": ["melt and quench of 2 cells with the learned potential PET-MAD, 64 runs (166 atoms): 2,218 to 4,771 s each on 4 vCPUs (AMD EPYC, Intel Xeon).", "r²SCAN relaxation, 128 runs (166 atoms): 93 to 1,556 s each on 16 vCPUs (AMD EPYC, Intel Xeon).", "HSE06 single point, 4 runs (166 atoms): 420 to 564 s each on 16 vCPUs (AMD EPYC)."]}